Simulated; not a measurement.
{"film": "amorphous SiOCN with 11% H", "gas": "HCl", "bond": "Si–N", "reaction": "Si–N + HCl → Si–Cl + H–N", "method": "Plane-wave PAW DFT in VASP 6.6.1, at Γ, in fixed periodic cells with one molecule and no spin. The learned potential PET-MAD, with D3(BJ), proposed paths from each bond's roomiest sides, chose the bonds that DFT repeats, and chose the optimiser's steps. r²SCAN+rVV10 converged every minimum and saddle on its own forces at 400 eV, and relaxed down both sides of each saddle. Vibrations, and the energies that an outcome or a doubt quotes, are also at those settings. The other energies are single points at those structures, at 600 eV and with harder PAW datasets for most non-metals, in r²SCAN+rVV10, r²SCAN, rev-vdW-DF2 and PBE0-D3(BJ), of which the last three may prefer other structures. The top and the products were also tried as a triplet and with opposed spins, in r²SCAN+rVV10.", "cells": "The film is modelled by 5 periodic cells, with no surface, which were chosen from 12 for a low energy and a wide gap. Each was built from chosen groups, with no dangling bond, by Wooten, Winer and Weaire's bond switching on our own rough springs, at a chosen 2.25 g/cm³, so its chemistry is assumed, and a deposited film has more defects. The learned potential PET-MAD-S 1.6 then relaxed each, with or without a brief anneal, and kept whichever of 40 or more local disturbances lowered it, and r²SCAN+rVV10 relaxed it to zero stress. This record uses 3 of them, with their atoms relaxed again in VASP.", "atoms_in_a_cell": {"Si": 40, "O": 40, "N": 18, "C": 10, "H": 14}, "check_against_measurements": "These reactions missed our check against the literature, which is thin, and covers only H₂O and H₂ at Si–O, Ge–O, Si–Si and Si–N. With zero-point energies, r²SCAN+rVV10's lowest energies of reaction were 0.5 to 1.6 eV under four measured enthalpies, in silica, a sodium silicate and amorphous silicon, with one sign right. That mean error of 1.1 eV, or 530% of their size, misses both our first mark of 35% and the looser 0.3 eV that replaced it. Looking afterwards, we found each measured value between our lowest and typical ones, so these quickly made cells' most strained bonds are probably weaker than those that such measurements see. Only two of three measured orders were right, as H₂ came out harder to free from silicon than from its nitride. Two barriers met their mark of 25% on average, which says little: H₂'s release from silicon was 36% too high, and SiO₂'s typical barrier for H₂O matched a value that a model only extrapolates from the growth of cracks.", "known_errors": "In 14 such reactions of small molecules, all four functionals put the top too low against CCSD(T), by 0.16 to 0.23 eV on average (12 to 18%). So their agreement doesn't bound the error, and a rate may be 10³ to 10⁴ times too high at 25 °C, though tunnelling would raise the true one. Their energies of reaction were 0.03 to 0.05 eV off (4 to 8%). At 26 bonds in films, none of them a sulphide or selenide, our second DFT code agreed in r²SCAN+rVV10 to about 0.01 eV (1 to 2%). So did a 2×2×2 mesh, but for In₂O₃ and silicon's Si–Si, where it was 0.05 to 0.08 eV higher (3 to 13%). The search can miss the molecule's lowest pose near a bond, which leaves a barrier too low. The rest is by the learned potential. In a cell twice as wide, tops moved by 0.05 eV on average (3%) and products by 0.08 eV (13%), mostly down. The choice of random bonds leaves a typical value unsure by about 0.2 eV (11% of a top, and 27% of an energy of reaction), and a lowest value depends on these cells' few most strained bonds. In eight cases of silicon's compounds with no metal, a search with twice the effort moved no lowest or median top or energy of reaction by over 0.07 eV (7% of their mean size).", "definitions": "The molecule H–Y splits across one of the film's bonds M–X, to give M–Y and X–H. Here M is Si, X is N, and Y is the molecule's Cl. Energies over the free gas include the strain of making room in a cell of fixed volume, which a surface would spare, and which can outweigh the bonds' own energies in a dense film or for a large molecule. The molecule reacts alone, inside the film. A second molecule, a surface, a charge or a radical can lower the barrier greatly. Other reactions, as where H goes to an atom that isn't bonded to M, weren't searched, and may be easier or end lower. These products too may lie lower once they have moved further apart. The top is the path's highest saddle, and the barrier counts from the lowest minimum found before it, which is usually the intact molecule near the bond or bound to M. Its way through the film to that minimum isn't included, and may be the slower step. The potential also proposed other forms of the molecule and of the products near the path's two ends, and the ways between those and the path weren't followed. The energy of reaction is that of the products' lowest form found. Where the film relaxed lower once the gas was taken away, energies count from that. Rates are for one bond, by harmonic transition-state theory, with no tunnelling or back reaction. Only the molecule, M, X and X's own H vibrate, none more softly than 60 cm⁻¹. A prefactor goes with the barrier as given, and so holds the zero-point term. The rate at 1 bar is the rate once there times the chance that a molecule is there, in equilibrium with an ideal gas, and free energies have each gas at 1 bar. The film needn't last at these temperatures.", "search": "The cells have 150 such bonds. The potential searched 24 at random, and 24 more whose tops or products were their cell's lowest in a quicker look at the rest. At the random ones it found a saddle at 11, products that didn't last at 10, no path at 2 and the molecule splitting at another bond first at 1. Those counts aren't DFT's.", "summary_eV": {"the lowest top over the free gas": {"r²SCAN+rVV10": -0.48, "r²SCAN": -0.22, "rev-vdW-DF2": -0.46, "PBE0-D3(BJ)": -0.49, "note": "M and X stay bonded."}, "the barrier at the bond with the lowest top": {"r²SCAN+rVV10": 0.07, "r²SCAN": 0.07, "rev-vdW-DF2": 0.09, "PBE0-D3(BJ)": 0.08, "note": "M and X stay bonded."}, "the lowest energy of reaction": {"r²SCAN+rVV10": -1.14, "r²SCAN": -0.85, "rev-vdW-DF2": -0.91, "PBE0-D3(BJ)": -1.12}, "a typical top over the free gas": {"r²SCAN+rVV10": 1.41, "r²SCAN": 1.74, "rev-vdW-DF2": 1.44, "PBE0-D3(BJ)": 1.46, "note": "It's over 3 bonds. The potential found a path of this reaction's own at only 11 of 24 random bonds. M and X stay bonded at 2 of them."}, "a typical barrier": {"r²SCAN+rVV10": 1.44, "r²SCAN": 1.46, "rev-vdW-DF2": 1.4, "PBE0-D3(BJ)": 1.47, "note": "It's over 3 bonds. The potential found a path of this reaction's own at only 11 of 24 random bonds. M and X stay bonded at 2 of them."}, "a typical energy of reaction": {"r²SCAN+rVV10": 0.93, "r²SCAN": 1.24, "rev-vdW-DF2": 0.96, "PBE0-D3(BJ)": 0.91, "note": "It's over 3 bonds. The potential found a path of this reaction's own at only 11 of 24 random bonds. M and X stay bonded at 2 of them."}}, "methods_agree_on": {"the sign of the lowest energy of reaction": true, "the sign of a typical energy of reaction": true, "the order of the bonds' tops": true, "the order of their energies of reaction": true}, "bonds": [{"cell": 1, "atoms_M_and_X": [2, 101], "chosen_for": "being typical", "outcome": "The path has one saddle. M and X stay bonded in the products.", "over_the_free_gas_and_the_bare_film_eV": {"before the top": {"r²SCAN+rVV10": -0.51, "r²SCAN": -0.24, "rev-vdW-DF2": -0.48, "PBE0-D3(BJ)": -0.5}, "top": {"r²SCAN+rVV10": 1.43, "r²SCAN": 1.74, "rev-vdW-DF2": 1.45, "PBE0-D3(BJ)": 1.48}, "products": {"r²SCAN+rVV10": 0.76, "r²SCAN": 1.06, "rev-vdW-DF2": 0.79, "PBE0-D3(BJ)": 0.76}}, "barrier_eV": {"r²SCAN+rVV10": 1.94, "r²SCAN": 1.97, "rev-vdW-DF2": 1.93, "PBE0-D3(BJ)": 1.99}, "r²SCAN+rVV10": {"zero-point_energies_to_add_eV": {"before the top": 0.05, "top": 0.01, "products": 0.18}, "top's_imaginary_wavenumber_with_the_rest_of_the_film_held_per_cm": 829, "bare_film": {"M's_neighbours_Å": "O 1.63, O 1.63, O 1.65, N 1.74", "X's_neighbours_Å": "H 1.03, Si 1.74, Si 1.76", "angles_at_X_from_M_degrees": [107, 139], "distances_Å": {"M–X": 1.74}, "Bader_charges": {"M": 3.22, "X": -1.96}, "gap_at_Γ_eV": {"r²SCAN+rVV10": 4.89, "PBE0-D3(BJ)": 6.67}}, "before the top": {"distances_Å": {"M–X": 1.74, "M–Y": 3.95, "Y–H": 1.3, "X–H": 4.2}, "Bader_charges": {"M": 3.22, "X": -1.96, "Y": -0.39, "H": 0.38}, "Y's_neighbours_Å": "H 1.30", "gap_at_Γ_eV": {"r²SCAN+rVV10": 4.88, "PBE0-D3(BJ)": 6.67}}, "top": {"distances_Å": {"M–X": 1.84, "M–Y": 2.78, "Y–H": 1.53, "X–H": 1.39}, "Bader_charges": {"M": 3.21, "X": -1.81, "Y": -0.57, "H": 0.43}, "gap_at_Γ_eV": {"r²SCAN+rVV10": 4.65, "PBE0-D3(BJ)": 6.43}}, "products": {"distances_Å": {"M–X": 2.02, "M–Y": 2.24, "Y–H": 2.51, "X–H": 1.04}, "Bader_charges": {"M": 3.16, "X": -1.66, "Y": -0.75, "H": 0.48}, "Y's_neighbours_Å": "Si 2.24", "gap_at_Γ_eV": {"r²SCAN+rVV10": 4.71, "PBE0-D3(BJ)": 6.49}}, "atoms_about_M_at_the_top_Å": "Si(M) 0.00 0.00 0.00; O 0.29 1.15 1.11; O 0.34 -1.40 0.76; O -1.53 0.33 -0.48; N(X) 1.11 0.24 -1.45; H(H) 0.37 -0.80 -2.01; H 1.93 -0.33 -1.21; Cl(Y) -0.52 -2.03 -1.83; Si -2.14 1.78 -0.89; Si 1.84 1.71 -2.31; O 1.84 -3.18 -0.50; O -1.32 0.28 -4.15; H 2.16 -2.16 -3.19; N 1.39 1.79 -4.00; O -1.28 -2.21 -4.38; H 1.20 -3.58 -3.47; Si -1.98 -3.60 -3.91", "rates": {"25 °C": {"log10_prefactor_per_s": 12.6, "log10_rate_once_there_per_s": -20.2, "log10_rate_at_1_bar_per_s": -20.2, "its_range_over_the_methods": [-24.4, -20.2], "free_energy_of_reaction_eV": 1.37}, "400 °C": {"log10_prefactor_per_s": 12.1, "log10_rate_once_there_per_s": -2.4, "log10_rate_at_1_bar_per_s": -5.7, "its_range_over_the_methods": [-8.0, -5.7], "free_energy_of_reaction_eV": 1.96}, "900 °C": {"log10_prefactor_per_s": 12.0, "log10_rate_once_there_per_s": 3.6, "log10_rate_at_1_bar_per_s": -1.0, "its_range_over_the_methods": [-2.3, -1.0], "free_energy_of_reaction_eV": 2.73}}}}, {"cell": 1, "atoms_M_and_X": [22, 86], "chosen_for": "being typical", "outcome": "The path has one saddle. The barrier counts from another minimum of the molecule's, which lies 0.40 eV under the path's start. With the rest of the film held, the reacting atoms have no unstable vibration at the top, so their softest stands in for it, and any rate is rougher.", "over_the_free_gas_and_the_bare_film_eV": {"before the top": {"r²SCAN+rVV10": -0.08, "r²SCAN": 0.22, "rev-vdW-DF2": -0.01, "PBE0-D3(BJ)": -0.08}, "top": {"r²SCAN+rVV10": 1.41, "r²SCAN": 1.73, "rev-vdW-DF2": 1.42, "PBE0-D3(BJ)": 1.41}, "products": {"r²SCAN+rVV10": 0.83, "r²SCAN": 1.13, "rev-vdW-DF2": 0.9, "PBE0-D3(BJ)": 0.74}}, "barrier_eV": {"r²SCAN+rVV10": 1.49, "r²SCAN": 1.5, "rev-vdW-DF2": 1.42, "PBE0-D3(BJ)": 1.48}, "r²SCAN+rVV10": {"zero-point_energies_to_add_eV": {"before the top": 0.07, "top": 0.12, "products": 0.16}, "bare_film": {"M's_neighbours_Å": "O 1.63, O 1.64, N 1.72, N 1.81", "X's_neighbours_Å": "Si 1.75, Si 1.80, Si 1.81", "angles_at_X_from_M_degrees": [106, 127], "distances_Å": {"M–X": 1.81}, "Bader_charges": {"M": 3.16, "X": -2.3}, "gap_at_Γ_eV": {"r²SCAN+rVV10": 4.89, "PBE0-D3(BJ)": 6.67}}, "before the top": {"distances_Å": {"M–X": 1.8, "M–Y": 4.69, "Y–H": 1.3, "X–H": 3.73}, "Bader_charges": {"M": 3.17, "X": -2.3, "Y": -0.41, "H": 0.38}, "Y's_neighbours_Å": "H 1.30", "gap_at_Γ_eV": {"r²SCAN+rVV10": 4.86, "PBE0-D3(BJ)": 6.64}}, "top": {"distances_Å": {"M–X": 2.15, "M–Y": 2.52, "Y–H": 1.81, "X–H": 1.07}, "Bader_charges": {"M": 3.03, "X": -2.06, "Y": -0.66, "H": 0.49}, "gap_at_Γ_eV": {"r²SCAN+rVV10": 4.49, "PBE0-D3(BJ)": 6.2}}, "products": {"distances_Å": {"M–X": 2.86, "M–Y": 2.11, "Y–H": 1.97, "X–H": 1.03}, "Bader_charges": {"M": 3.13, "X": -2.02, "Y": -0.72, "H": 0.47}, "Y's_neighbours_Å": "Si 2.11", "gap_at_Γ_eV": {"r²SCAN+rVV10": 4.88, "PBE0-D3(BJ)": 6.66}}, "atoms_about_M_at_the_top_Å": "Si(M) 0.00 0.00 0.00; O 1.00 -0.80 -1.03; O -1.53 -0.35 -0.53; N 0.39 -0.90 1.45; N(X) 0.01 1.81 -1.15; H -0.30 -0.71 2.18; H(H) 0.30 2.36 -0.28; Cl(Y) 0.53 1.97 1.47; Si -2.00 -0.08 -2.08; Si 1.95 -0.70 2.16; Si 1.62 1.76 -1.93; O 2.71 1.47 -0.78; O -0.75 -0.29 -3.09; O -2.32 1.49 1.65; Si -1.48 2.73 -1.66; O -2.42 1.50 -2.21; O 1.95 0.36 3.41; N 1.78 3.32 -2.61; O -0.91 3.91 -2.64", "rates": {"25 °C": {"log10_prefactor_per_s": 11.4, "log10_rate_once_there_per_s": -13.7, "log10_rate_at_1_bar_per_s": -20.7, "its_range_over_the_methods": [-26.1, -20.7], "free_energy_of_reaction_eV": 1.45}, "400 °C": {"log10_prefactor_per_s": 11.8, "log10_rate_once_there_per_s": 0.6, "log10_rate_at_1_bar_per_s": -6.5, "its_range_over_the_methods": [-8.9, -6.5], "free_energy_of_reaction_eV": 2.06}, "900 °C": {"log10_prefactor_per_s": 11.9, "log10_rate_once_there_per_s": 5.5, "log10_rate_at_1_bar_per_s": -1.6, "its_range_over_the_methods": [-3.0, -1.6], "free_energy_of_reaction_eV": 2.84}}}}, {"cell": 2, "atoms_M_and_X": [2, 90], "chosen_for": "low products", "outcome": "The path has 2 saddles. The barrier counts from another minimum of the molecule's, which lies 0.05 eV under the path's start. With the rest of the film held, the reacting atoms have no unstable vibration at the top, so their softest stands in for it, and any rate is rougher.", "over_the_free_gas_and_the_bare_film_eV": {"before the top": {"r²SCAN+rVV10": -0.51, "r²SCAN": -0.25, "rev-vdW-DF2": -0.5, "PBE0-D3(BJ)": -0.52}, "top": {"r²SCAN+rVV10": 0.38, "r²SCAN": 0.66, "rev-vdW-DF2": 0.45, "PBE0-D3(BJ)": 0.35}, "products": {"r²SCAN+rVV10": -1.14, "r²SCAN": -0.85, "rev-vdW-DF2": -0.91, "PBE0-D3(BJ)": -1.12}}, "barrier_eV": {"r²SCAN+rVV10": 0.9, "r²SCAN": 0.91, "rev-vdW-DF2": 0.95, "PBE0-D3(BJ)": 0.87}, "r²SCAN+rVV10": {"zero-point_energies_to_add_eV": {"before the top": 0.04, "top": 0.14, "products": 0.16}, "each_step's_start,_saddle_and_end_over_the_path's_start,_at_the_search's_settings,_eV": [[0.0, 0.25, 0.12], [0.12, 0.86, -0.66]], "bare_film": {"M's_neighbours_Å": "O 1.62, O 1.65, N 1.69, N 1.75", "X's_neighbours_Å": "Si 1.75, Si 1.78, Si 1.80", "angles_at_X_from_M_degrees": [125, 126], "distances_Å": {"M–X": 1.75}, "Bader_charges": {"M": 3.18, "X": -2.29}, "gap_at_Γ_eV": {"r²SCAN+rVV10": 4.34, "PBE0-D3(BJ)": 6.04}}, "before the top": {"distances_Å": {"M–X": 1.75, "M–Y": 3.84, "Y–H": 1.29, "X–H": 4.59}, "Bader_charges": {"M": 3.18, "X": -2.29, "Y": -0.34, "H": 0.35}, "Y's_neighbours_Å": "H 1.29", "gap_at_Γ_eV": {"r²SCAN+rVV10": 4.34, "PBE0-D3(BJ)": 6.04}}, "top": {"distances_Å": {"M–X": 1.95, "M–Y": 2.47, "Y–H": 2.2, "X–H": 1.04}, "Bader_charges": {"M": 3.11, "X": -2.01, "Y": -0.75, "H": 0.46}, "gap_at_Γ_eV": {"r²SCAN+rVV10": 4.47, "PBE0-D3(BJ)": 6.17}}, "products": {"distances_Å": {"M–X": 3.23, "M–Y": 2.0, "Y–H": 3.28, "X–H": 1.01}, "Bader_charges": {"M": 3.15, "X": -1.99, "Y": -0.75, "H": 0.46}, "Y's_neighbours_Å": "Si 2.00", "gap_at_Γ_eV": {"r²SCAN+rVV10": 4.39, "PBE0-D3(BJ)": 6.07}}, "atoms_about_M_at_the_top_Å": "Si(M) 0.00 0.00 0.00; O -1.52 0.14 -0.56; N 1.28 -0.03 1.12; O -0.24 -1.67 0.23; N(X) 0.85 0.83 -1.55; H(H) 1.14 1.63 -0.94; H 1.54 0.91 1.43; Cl(Y) -0.16 2.37 0.69; Si -0.18 1.87 -2.76; Si 2.44 0.37 -2.37; H 3.98 0.76 -0.56; O 2.00 -0.66 -3.55; O 0.55 3.35 -2.74; H 2.93 3.51 -0.17; N 2.85 1.87 -3.09", "rates": {"25 °C": {"log10_prefactor_per_s": 9.8, "log10_rate_once_there_per_s": -5.3, "log10_rate_at_1_bar_per_s": -5.3, "its_range_over_the_methods": [-8.4, -4.9], "free_energy_of_reaction_eV": -0.54}, "400 °C": {"log10_prefactor_per_s": 10.4, "log10_rate_once_there_per_s": 3.7, "log10_rate_at_1_bar_per_s": 1.0, "its_range_over_the_methods": [-1.1, 1.3], "free_energy_of_reaction_eV": 0.03}, "900 °C": {"log10_prefactor_per_s": 10.6, "log10_rate_once_there_per_s": 6.7, "log10_rate_at_1_bar_per_s": 2.7, "its_range_over_the_methods": [1.5, 2.9], "free_energy_of_reaction_eV": 0.78}}}}, {"cell": 2, "atoms_M_and_X": [2, 100], "chosen_for": "a low top", "outcome": "The path has 2 saddles. The barrier counts from another minimum of the molecule's, which lies 0.10 eV under the path's start. M and X stay bonded in the products.", "over_the_free_gas_and_the_bare_film_eV": {"before the top": {"r²SCAN+rVV10": -0.56, "r²SCAN": -0.29, "rev-vdW-DF2": -0.55, "PBE0-D3(BJ)": -0.57}, "top": {"r²SCAN+rVV10": 0.24, "r²SCAN": 0.52, "rev-vdW-DF2": 0.29, "PBE0-D3(BJ)": 0.23}, "products": {"r²SCAN+rVV10": -0.5, "r²SCAN": -0.22, "rev-vdW-DF2": -0.38, "PBE0-D3(BJ)": -0.53}}, "barrier_eV": {"r²SCAN+rVV10": 0.8, "r²SCAN": 0.81, "rev-vdW-DF2": 0.83, "PBE0-D3(BJ)": 0.79}, "r²SCAN+rVV10": {"zero-point_energies_to_add_eV": {"before the top": 0.05, "top": 0.15, "products": 0.19}, "top's_imaginary_wavenumber_with_the_rest_of_the_film_held_per_cm": 113, "each_step's_start,_saddle_and_end_over_the_path's_start,_at_the_search's_settings,_eV": [[0.0, 0.4, 0.21], [0.37, 0.73, -0.04]], "bare_film": {"M's_neighbours_Å": "O 1.62, O 1.65, N 1.69, N 1.75", "X's_neighbours_Å": "H 1.02, Si 1.69, Si 1.74", "angles_at_X_from_M_degrees": [117, 135], "distances_Å": {"M–X": 1.69}, "Bader_charges": {"M": 3.18, "X": -1.97}, "gap_at_Γ_eV": {"r²SCAN+rVV10": 4.34, "PBE0-D3(BJ)": 6.04}}, "before the top": {"distances_Å": {"M–X": 1.69, "M–Y": 3.98, "Y–H": 1.3, "X–H": 4.13}, "Bader_charges": {"M": 3.18, "X": -1.98, "Y": -0.4, "H": 0.38}, "Y's_neighbours_Å": "H 1.30", "gap_at_Γ_eV": {"r²SCAN+rVV10": 4.36, "PBE0-D3(BJ)": 6.05}}, "top": {"distances_Å": {"M–X": 1.85, "M–Y": 2.71, "Y–H": 3.39, "X–H": 1.03}, "Bader_charges": {"M": 3.13, "X": -1.74, "Y": -0.74, "H": 0.44}, "gap_at_Γ_eV": {"r²SCAN+rVV10": 4.32, "PBE0-D3(BJ)": 6.0}}, "products": {"distances_Å": {"M–X": 1.9, "M–Y": 2.09, "Y–H": 3.79, "X–H": 1.02}, "Bader_charges": {"M": 3.14, "X": -1.63, "Y": -0.77, "H": 0.42}, "Y's_neighbours_Å": "Si 2.09", "gap_at_Γ_eV": {"r²SCAN+rVV10": 4.52, "PBE0-D3(BJ)": 6.26}}, "atoms_about_M_at_the_top_Å": "Si(M) 0.00 0.00 0.00; O -1.56 0.40 -0.06; O -0.31 -1.62 0.36; N 0.71 0.60 -1.47; N(X) 1.46 -0.14 1.12; H 1.57 0.86 1.42; H(H) 2.24 -0.30 0.47; Cl(Y) 0.39 2.48 1.03; Si 2.32 0.31 -2.18; Si 1.88 -1.18 2.57; H 3.72 -1.09 -0.59; O 0.76 -2.15 3.21; C 3.80 -0.13 -1.12; H 3.94 0.67 -0.38; O 2.17 0.02 3.56; H 3.21 -2.71 1.19; H 2.93 3.35 0.07; C 3.42 -2.02 2.02; H 2.49 2.73 2.75; H 4.11 -1.26 1.64", "rates": {"25 °C": {"log10_prefactor_per_s": 10.2, "log10_rate_once_there_per_s": -3.2, "log10_rate_at_1_bar_per_s": -3.2, "its_range_over_the_methods": [-5.8, -3.2], "free_energy_of_reaction_eV": 0.12}, "400 °C": {"log10_prefactor_per_s": 11.0, "log10_rate_once_there_per_s": 5.0, "log10_rate_at_1_bar_per_s": 2.3, "its_range_over_the_methods": [0.3, 2.4], "free_energy_of_reaction_eV": 0.71}, "900 °C": {"log10_prefactor_per_s": 11.2, "log10_rate_once_there_per_s": 7.7, "log10_rate_at_1_bar_per_s": 3.6, "its_range_over_the_methods": [2.4, 3.7], "free_energy_of_reaction_eV": 1.47}}}, "doubts": ["Some of these results are doubtful; see the notes after them."], "notes_on_the_results": {"doubts": ["The path's stretches weren't all joined by saddles' own descents, so it may have a further hump."]}}, {"cell": 2, "atoms_M_and_X": [13, 103], "chosen_for": "a low top", "outcome": "The path has 2 saddles. The barrier counts from another minimum of the molecule's, which lies 0.04 eV under the path's start. M and X stay bonded in the products.", "over_the_free_gas_and_the_bare_film_eV": {"before the top": {"r²SCAN+rVV10": -0.56, "r²SCAN": -0.29, "rev-vdW-DF2": -0.54, "PBE0-D3(BJ)": -0.56}, "top": {"r²SCAN+rVV10": -0.48, "r²SCAN": -0.22, "rev-vdW-DF2": -0.46, "PBE0-D3(BJ)": -0.49}, "products": {"r²SCAN+rVV10": -0.55, "r²SCAN": -0.28, "rev-vdW-DF2": -0.52, "PBE0-D3(BJ)": -0.59}}, "barrier_eV": {"r²SCAN+rVV10": 0.07, "r²SCAN": 0.07, "rev-vdW-DF2": 0.09, "PBE0-D3(BJ)": 0.08}, "r²SCAN+rVV10": {"zero-point_energies_to_add_eV": {"before the top": 0.05, "top": 0.03, "products": 0.19}, "top's_imaginary_wavenumber_with_the_rest_of_the_film_held_per_cm": 293, "each_step's_start,_saddle_and_end_over_the_path's_start,_at_the_search's_settings,_eV": [[0.0, 0.03, -0.26], [-0.26, 0.01, -0.02]], "bare_film": {"M's_neighbours_Å": "O 1.62, N 1.72, N 1.74, N 1.74", "X's_neighbours_Å": "H 1.02, Si 1.72, Si 1.73", "angles_at_X_from_M_degrees": [116, 116], "distances_Å": {"M–X": 1.72}, "Bader_charges": {"M": 3.14, "X": -2.0}, "gap_at_Γ_eV": {"r²SCAN+rVV10": 4.34, "PBE0-D3(BJ)": 6.04}}, "before the top": {"distances_Å": {"M–X": 1.72, "M–Y": 3.65, "Y–H": 1.3, "X–H": 4.66}, "Bader_charges": {"M": 3.14, "X": -1.98, "Y": -0.4, "H": 0.38}, "Y's_neighbours_Å": "H 1.30", "gap_at_Γ_eV": {"r²SCAN+rVV10": 4.36, "PBE0-D3(BJ)": 6.05}}, "top": {"distances_Å": {"M–X": 1.72, "M–Y": 3.88, "Y–H": 1.29, "X–H": 2.49}, "Bader_charges": {"M": 3.14, "X": -1.99, "Y": -0.34, "H": 0.34}, "gap_at_Γ_eV": {"r²SCAN+rVV10": 4.34, "PBE0-D3(BJ)": 6.03}}, "products": {"distances_Å": {"M–X": 1.9, "M–Y": 2.34, "Y–H": 2.35, "X–H": 1.03}, "Bader_charges": {"M": 3.1, "X": -1.73, "Y": -0.76, "H": 0.49}, "Y's_neighbours_Å": "Si 2.34", "gap_at_Γ_eV": {"r²SCAN+rVV10": 4.4, "PBE0-D3(BJ)": 6.09}}, "atoms_about_M_at_the_top_Å": "Si(M) 0.00 0.00 0.00; O -1.46 -0.72 -0.06; N(X) 1.02 -0.97 -1.00; N 0.53 -0.16 1.64; N -0.23 1.70 -0.24; H 1.75 -0.49 -1.52; H(H) -0.93 -0.60 -2.50; Si 1.27 2.54 0.03; Si 0.26 -1.71 2.26; Si 0.57 1.32 2.49; Si 1.37 -2.56 -0.40; Si -1.41 2.44 0.87; O 0.94 -2.69 1.15; O 0.48 -3.65 -1.13; Cl(Y) -1.09 -0.20 -3.72; O 2.92 -3.00 -0.57; H -0.25 -2.73 -3.30; H 1.28 -0.26 -4.66; H -1.92 1.59 -5.86", "rates": {"25 °C": {"log10_prefactor_per_s": 13.0, "log10_rate_once_there_per_s": 11.7, "log10_rate_at_1_bar_per_s": 11.7, "its_range_over_the_methods": [9.4, 11.7], "free_energy_of_reaction_eV": 0.07}, "400 °C": {"log10_prefactor_per_s": 13.0, "log10_rate_once_there_per_s": 12.5, "log10_rate_at_1_bar_per_s": 9.8, "its_range_over_the_methods": [7.9, 9.9], "free_energy_of_reaction_eV": 0.65}, "900 °C": {"log10_prefactor_per_s": 13.0, "log10_rate_once_there_per_s": 12.7, "log10_rate_at_1_bar_per_s": 8.6, "its_range_over_the_methods": [7.5, 8.7], "free_energy_of_reaction_eV": 1.41}}}}, {"cell": 2, "atoms_M_and_X": [28, 94], "chosen_for": "being typical", "outcome": "The path has one saddle. M and X stay bonded in the products.", "over_the_free_gas_and_the_bare_film_eV": {"before the top": {"r²SCAN+rVV10": 0.5, "r²SCAN": 0.84, "rev-vdW-DF2": 0.61, "PBE0-D3(BJ)": 0.53}, "top": {"r²SCAN+rVV10": 1.4, "r²SCAN": 1.74, "rev-vdW-DF2": 1.44, "PBE0-D3(BJ)": 1.48}, "products": {"r²SCAN+rVV10": 1.2, "r²SCAN": 1.54, "rev-vdW-DF2": 1.19, "PBE0-D3(BJ)": 1.24}}, "barrier_eV": {"r²SCAN+rVV10": 0.9, "r²SCAN": 0.91, "rev-vdW-DF2": 0.83, "PBE0-D3(BJ)": 0.95}, "r²SCAN+rVV10": {"zero-point_energies_to_add_eV": {"before the top": 0.07, "top": 0.01, "products": 0.16}, "top's_imaginary_wavenumber_with_the_rest_of_the_film_held_per_cm": 874, "bare_film": {"M's_neighbours_Å": "O 1.63, O 1.63, N 1.72, N 1.73", "X's_neighbours_Å": "Si 1.72, Si 1.78, Si 1.80", "angles_at_X_from_M_degrees": [122, 127], "distances_Å": {"M–X": 1.72}, "Bader_charges": {"M": 3.18, "X": -2.3}, "gap_at_Γ_eV": {"r²SCAN+rVV10": 4.34, "PBE0-D3(BJ)": 6.04}}, "before the top": {"distances_Å": {"M–X": 1.73, "M–Y": 3.14, "Y–H": 1.3, "X–H": 3.71}, "Bader_charges": {"M": 3.18, "X": -2.3, "Y": -0.42, "H": 0.4}, "Y's_neighbours_Å": "H 1.30", "gap_at_Γ_eV": {"r²SCAN+rVV10": 4.33, "PBE0-D3(BJ)": 6.03}}, "top": {"distances_Å": {"M–X": 1.81, "M–Y": 2.85, "Y–H": 1.64, "X–H": 1.27}, "Bader_charges": {"M": 3.17, "X": -2.13, "Y": -0.62, "H": 0.44}, "gap_at_Γ_eV": {"r²SCAN+rVV10": 3.77, "PBE0-D3(BJ)": 5.43}}, "products": {"distances_Å": {"M–X": 1.88, "M–Y": 2.47, "Y–H": 2.18, "X–H": 1.04}, "Bader_charges": {"M": 3.14, "X": -2.03, "Y": -0.73, "H": 0.48}, "Y's_neighbours_Å": "Si 2.47", "gap_at_Γ_eV": {"r²SCAN+rVV10": 3.85, "PBE0-D3(BJ)": 5.5}}, "atoms_about_M_at_the_top_Å": "Si(M) 0.00 0.00 0.00; O -0.68 0.02 -1.46; O -0.64 -1.01 1.11; N 1.57 -0.68 0.03; N(X) 0.05 1.69 0.65; H(H) -1.18 1.50 0.89; Cl(Y) -2.66 0.92 0.48; Si 1.92 -1.53 1.56; Si 2.64 -0.09 -1.23; Si -0.81 -0.83 2.72; Si -0.36 3.22 -0.31; Si 1.23 2.21 2.07; O -1.23 0.71 2.96; O -3.06 -1.33 -1.35; O -1.58 3.21 -1.37; N 1.03 3.66 -1.15; N 2.30 3.24 1.21; N 0.07 3.03 3.09; O -0.87 4.21 0.88; O -3.62 3.52 0.37; O -4.38 1.75 2.63", "rates": {"25 °C": {"log10_prefactor_per_s": 13.6, "log10_rate_once_there_per_s": -1.6, "log10_rate_at_1_bar_per_s": -18.7, "its_range_over_the_methods": [-24.5, -18.7], "free_energy_of_reaction_eV": 1.81}, "400 °C": {"log10_prefactor_per_s": 13.2, "log10_rate_once_there_per_s": 6.4, "log10_rate_at_1_bar_per_s": -5.5, "its_range_over_the_methods": [-8.0, -5.5], "free_energy_of_reaction_eV": 2.41}, "900 °C": {"log10_prefactor_per_s": 13.0, "log10_rate_once_there_per_s": 9.1, "log10_rate_at_1_bar_per_s": -0.8, "its_range_over_the_methods": [-2.3, -0.8], "free_energy_of_reaction_eV": 3.19}}}}], "run_times": ["r²SCAN+rVV10 relaxation of the film alone, in VASP, 3 runs (122 atoms): 182 to 243 s each on 16 vCPUs (AMD EPYC, Intel Xeon).", "a search for the reaction's paths with the learned potential PET-MAD and D3(BJ), 3 runs (124 atoms): 8,332 to 13,464 s each on 8 vCPUs (AMD EPYC).", "r²SCAN+rVV10 search for the saddle and its two sides, in VASP, with the learned potential PET-MAD choosing the steps, 6 runs (124 atoms): 1,270 to 3,304 s each on 16 vCPUs (AMD EPYC, Intel Xeon).", "r²SCAN+rVV10 relaxation of the products, in VASP, with the learned potential PET-MAD choosing the steps, 6 runs (124 atoms): 170 to 322 s each on 16 vCPUs (AMD EPYC, Intel Xeon).", "single points in r²SCAN+rVV10, then rev-vdW-DF2, then r²SCAN, then PBE0-D3(BJ), in VASP, 21 runs (2 to 124 atoms): 176 to 1,957 s each on 16 vCPUs (AMD EPYC, Intel Xeon).", "r²SCAN+rVV10 vibrations of the reacting atoms, by finite differences, in VASP, 24 runs (122 to 124 atoms): 544 to 2,427 s each on 16 vCPUs (AMD EPYC, Intel Xeon).", "r²SCAN+rVV10 single points with no spin, opposed spins and as a triplet, in VASP, 12 runs (124 atoms): 468 to 1,181 s each on 16 vCPUs (AMD EPYC, Intel Xeon).", "r²SCAN+rVV10 relaxation of the film once the gas is taken out, in VASP, with the learned potential PET-MAD choosing the steps, 6 runs (122 atoms): 192 to 394 s each on 16 vCPUs (AMD EPYC, Intel Xeon).", "r²SCAN+rVV10 relaxation and vibrations of the free gas, in VASP (2 atoms): 303 s on 16 vCPUs (Intel Xeon)."]}